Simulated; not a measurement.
{"formula": "NiB", "space_group": "Cmcm", "property": "relaxed structure and ground state", "method": {"name": "r²SCAN+rVV10", "program": "dft", "in_general": "The crystal is relaxed with density functional theory in a plane-wave PAW code, using r²SCAN+rVV10, with spin. That is r²SCAN, a meta-GGA functional, with the nonlocal rVV10 term for dispersion forces. DFT starts from a learned potential's guess (PET-MAD or PET-OMat) where that lies near the starting structure, and from the starting structure too where the guess goes far. A few collinear magnetic orders are tried wherever a moment survives, and the relaxation keeps the starting symmetry unless such an order lowers it. All this is at 0 K, for perfectly ordered crystals, without zero-point energy, spin–orbit coupling or a Hubbard U."}, "values": {"volume_Å3_per_atom": 7.85, "density_g_per_cm3": 7.35, "formation_energy_eV_per_atom": -0.255, "cohesive_energy_eV_per_atom": 5.86, "band_gap_eV": 0.0, "magnetic_order": "none"}, "structure": {"cell": {"a": 2.907, "b": 7.299, "c": 2.96}, "sites": [["Ni", "4c", 0, 0.1468, 0.25], ["B", "4c", 0, 0.4317, 0.25]], "relaxed_in": "r²SCAN+rVV10", "starting_structure": "a measured one from the Crystallography Open Database", "before_relaxation": {"space_group": "Cmcm", "cell": {"a": 2.925, "b": 7.396, "c": 2.966}, "sites": [["Ni", "4c", 0, 0.146, 0.25], ["B", "4c", 0, 0.44, 0.25]]}}, "measured": ["Measured at an unlisted temperature: a = 2.925 Å, b = 7.396 Å and c = 2.966 Å (Wyckoff, Crystal Structures, volume 1, 1963; COD 9008947). The relaxed volume is 2.1% smaller. In the measured cell, the relaxed fractional coordinates put every atom within 0.07 Å of its measured place."], "notes_on_the_results": {"notes": ["Relaxed NiB: space group Cmcm, 4 atoms in the primitive cell, 7.85 Å³ per atom, 7.35 g/cm³", "Neighbours: Ni has 7 B (1 at 2.08, 2 at 2.14 and 4 at 2.15 Å) and 6 Ni (4 at 2.56 and 2 at 2.60 Å). B has 2 B at 1.78 Å (112° apart) and 7 Ni (1 at 2.08, 2 at 2.14 and 4 at 2.15 Å).", "Formation energy: −0.255 eV per atom, from ferromagnetic fcc Ni (space group Fm-3m) and α-rhombohedral B (space group R-3m).", "Cohesive energy: 5.86 eV per atom, from free atoms. The elements' own are Ni 4.91, B 6.30. The calculated values leave out spin–orbit coupling.", "Magnetism: no moments. No lower state came from starting with parallel spins.", "Band gap (r²SCAN+rVV10): none, so it is a metal. The density of states at the Fermi level, averaged over about 0.1 eV, is 0.26 per eV per atom."]}, "run_times": {"this_calculation": ["r²SCAN+rVV10 single point, 4 runs (4 atoms): from 9 s (972 k-points, light settings) to 14 s (972 k-points, spin-polarised, light settings) on 4 vCPUs (AMD EPYC), summing to 47 s.", "r²SCAN+rVV10 relaxation (4 atoms, 1,200 k-points, 6 steps): 23 s on 4 vCPUs (AMD EPYC).", "r²SCAN+rVV10 relaxation (4 atoms, 6,600 k-points, 11 steps): 13 s on 16 vCPUs (AMD EPYC).", "r²SCAN+rVV10 single point with band energies (4 atoms, 1,440 k-points, bands at 1,002 k-points): 9 s on 4 vCPUs (AMD EPYC).", "Together these used 8.7 vCPU-minutes."]}}